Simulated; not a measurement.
{"formula": "Mn2P5O15", "space_group": "P2/c", "property": "orbital make-up of the electronic states", "method": {"name": "r²SCAN+U (U = 1.7 eV on Mn), with Löwdin's projections of the states", "program": "our DFT code", "known_error": "In our tests on eleven compounds of Cr to Ni, VASP's U, which acts on other orbitals than our DFT code's, gave the d states 1 to 9 points more of the valence edge, in one made the lowest empty state another band's, and moved the d states' centre up by up to 0.4 eV and the anion's p down by up to 0.6 in the five where those were compared, while another choice of orbitals often changes a share by 10 to 60% of itself."}, "notes": ["Our DFT code projects the states on free atoms' orbitals, made orthogonal by Löwdin's method, and our own script averages over energy, so counts and shares are approximate.", "A shell's centre is the mean energy of the middle 80% of its filled states, over all its element's atoms, and its marks are the means around their 10% and 90% points. Its count includes its share of the bonds, so a formally empty shell has one too.", "Energies are from the Fermi level, and states are counted down to −12 eV. A shell may have gaps between its marks, so its centre is a mean and needn't be a level. Weight in a distant band can pull a mark far out, and the centre too.", "The U lowers the filled states of the shell that it acts on and raises the empty ones, so these figures depend on its size.", "Densities of states are of both spins, and are converged to about 5%, except beside narrow peaks and in dips. Those at the Fermi level are averaged over about 0.1 eV, so beside a steep edge they take in its tail.", "The rest of the states lies in shells that aren't named, such as most elements' outer s, or in no orbital, as between the atoms. Most metals' empty p shells aren't projected on, so their neighbours' counts and shares take in part of that weight.", "The remaining notes are on the crystal's structure and ground state.", "r²SCAN+U can choose the wrong magnetic order, or give one to a crystal that really has none."], "caution": "Some of these results are doubtful; see the notes after them.", "structure": {"cell": {"a": 5.326, "b": 8.012, "c": 13.317, "beta": 105.34}, "sites": [["Mn", "4g", 0.0862, 0.2141, 0.4721], ["P", "2e", 0, 0.4298, 0.25], ["P", "4g", 0.3441, 0.3279, 0.8907], ["P", "4g", 0.5069, -0.0121, 0.8598], ["O", "2f", 0.5, 0.0897, 0.25], ["O", "4g", 0.0626, 0.3366, 0.1628], ["O", "4g", 0.1464, 0.312, 0.9507], ["O", "4g", 0.2408, 0.4476, 0.7932], ["O", "4g", 0.2122, 0.0217, 0.5835], ["O", "4g", 0.3458, 0.1541, 0.828], ["O", "4g", 0.368, 0.1303, 0.4119], ["O", "4g", 0.3827, 0.3722, 0.5575]], "relaxed_in": "r²SCAN+U (U = 1.7 eV on Mn)", "starting_structure": "a calculated one from the Materials Project"}, "values": {"filled_shells": {"Mn 3d": {"electrons_per_atom": 4.9, "centre_eV": -3.38, "lower_mark_eV": -6.3, "upper_mark_eV": -0.9}, "P 3p": {"electrons_per_atom": 1.0, "centre_eV": -6.95, "lower_mark_eV": -10.4, "upper_mark_eV": -3.2}, "O 2p": {"electrons_per_atom": 4.9, "centre_eV": -4.51, "lower_mark_eV": -8.1, "upper_mark_eV": -2.0}}, "states_at_the_fermi_level_per_eV_per_atom": 0.13, "mean_states_per_eV_per_atom_in_ranges_from_the_fermi_level": {"−1.5 to 0 eV": 0.093, "−0.3 to 0 eV": 0.14, "0 to 0.3 eV": 0.15, "0 to 1.5 eV": 0.03}, "shares_at_the_fermi_level_percent": {"Mn 3d": 61, "O 2p": 30, "P 3p": 1, "the rest": 8}, "states_at_the_fermi_level_per_eV_per_atom_of_its_element": {"Mn 3d": 0.88, "P 3p": 0.006, "O 2p": 0.058}}, "ground_state": {"method": "r²SCAN+U", "program": "our DFT code", "energy_above_hull_meV_per_atom": 32, "magnetic_order": "ferromagnetic", "kind_of_order_is_decided_in_this_method": false}, "notes_on_the_results": {"notes": ["What a shell has below the lowest energy that is counted, as in the 2s bands of N, O and F, is left out, so its count can be short. That limit may run through a band here, so the marks and centres of P 3p may depend on it.", "Within 1.5 eV of the Fermi level the density of states, per eV and atom and averaged over about 0.1 eV, is highest (0.27) at the lower end of that range. Within 1.5 eV of the Fermi level it is lowest (0.000) at the upper end of that range.", "The remaining notes are on the crystal's structure and ground state.", "The crystal's relaxation moved far from the starting structure.", "The magnetic order is undecided, since the lowest states are too close to rank with confidence.", "The electrons with a U may settle in several states, and this is the lowest that a search found in this cell.", "The ground state's Fermi level lies about 0.3 eV above a gap of about 0.5 eV, with 2 electrons between them for every 44 atoms, and about 0.2 eV below a gap of about 3.8 eV, with 2 holes between them for every 44 atoms. A functional without exact exchange, or a high symmetry, can spread out a carrier that the real crystal traps.", "The crystal comes out as a metal with its U, which suits insulators: a U favours moments, and an order of charges or orbitals that would open a gap can be missed."]}, "run_times": {"this_property": ["Our DFT code, r²SCAN+U single point with density of states (44 atoms, 105 k-points, 520-point k-mesh for the density of states, spin-polarised): 5.4 min on 16 vCPUs (AMD EPYC)."]}}